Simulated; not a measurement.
{"formula": "Bi2Se3", "space_group": "Pnma", "property": "shifts of the vibrations at Γ with pressure", "method": {"name": "harmonic modes at Γ, from force constants by displacements in r²SCAN+rVV10, in cells with 2% less and more volume, with the shape and atoms relaxed", "program": "The DFT code, with our own scripts for the modes and their slopes", "known_error": "In our tests on 14 insulators without moments, half of 62 measured slopes, all under 10 cm⁻¹ per GPa, were met within 0.4, and nine in ten within 1.1."}, "notes": ["A Grüneisen parameter is −d ln ν/d ln V, and a slope is that times the frequency over the bulk modulus, both at zero pressure and 0 K.", "Under 50 cm⁻¹ neither a Grüneisen parameter nor a slope counts as a value, since a small error in the forces can change them much.", "In our tests, two codes' Grüneisen parameters differed by up to 0.15 for lines above 170 cm⁻¹, and mostly by up to 0.4 for those from 90 to 150, and none under 90 was compared. For a line near 90 cm⁻¹ that pressure softens fast, they were −5.9 and −4.4.", "Polar modes are taken at their transverse frequencies.", "The vibrations are calculated without spin–orbit coupling, which can shift them with such heavy atoms.", "The remaining notes are on the crystal's structure and ground state.", "A real form can lie above another if it is made at high pressure or temperature. DFT can also misrank two forms, as r²SCAN puts rutile above anatase, and hcp Co above bcc.", "Without spin–orbit coupling, the gap in r²SCAN+rVV10 of a compound of Pb, Bi or Po can be far wider than the real one, as it is in PbTe and Bi₂Te₃.", "With spin–orbit coupling a gap in r²SCAN+rVV10 is usually too narrow, so it needn't be nearer the real one than the gap without."], "caution": "Some of these results are doubtful; see the notes after them.", "structure": {"cell": {"a": 11.963, "b": 4.121, "c": 11.541}, "sites": [["Bi", "4c", 0.0147, 0.25, 0.171], ["Bi", "4c", 0.3449, 0.25, 0.9614], ["Se", "4c", 0.0534, 0.25, 0.633], ["Se", "4c", 0.2161, 0.25, 0.3027], ["Se", "4c", 0.3745, 0.25, 0.5531]], "relaxed_in": "r²SCAN+rVV10", "starting_structure": "a measured one from the Crystallography Open Database"}, "values": {"highest_mode_slope_cm-1_per_GPa": 0.0, "highest_mode_gruneisen_parameter": 0.0, "least_gruneisen_parameter_of_modes_from_50_cm-1": -0.9, "modes": [{"frequency_cm-1": 13, "symmetry": "Au", "allowed_in": "neither Raman nor infrared", "gruneisen_parameter": null, "slope_cm-1_per_GPa": null, "kinetic_energy_and_motion": "Bi 66%, Se 34%"}, {"frequency_cm-1": 24, "symmetry": "B3u", "allowed_in": "infrared", "gruneisen_parameter": null, "slope_cm-1_per_GPa": null, "kinetic_energy_and_motion": "Bi 83%, Se 17%"}, {"frequency_cm-1": 32, "symmetry": "B2g", "allowed_in": "Raman", "gruneisen_parameter": null, "slope_cm-1_per_GPa": null, "kinetic_energy_and_motion": "Bi 83%, Se 17%"}, {"frequency_cm-1": 34, "symmetry": "B1g", "allowed_in": "Raman", "gruneisen_parameter": null, "slope_cm-1_per_GPa": null, "kinetic_energy_and_motion": "Bi 91%"}, {"frequency_cm-1": 36, "symmetry": "Ag", "allowed_in": "Raman", "gruneisen_parameter": null, "slope_cm-1_per_GPa": null, "kinetic_energy_and_motion": "Bi 89%"}, {"frequency_cm-1": 37, "symmetry": "B3g", "allowed_in": "Raman", "gruneisen_parameter": null, "slope_cm-1_per_GPa": null, "kinetic_energy_and_motion": "Bi 90%"}, {"frequency_cm-1": 38, "symmetry": "B1u", "allowed_in": "infrared", "gruneisen_parameter": null, "slope_cm-1_per_GPa": null, "kinetic_energy_and_motion": "Bi 76%, Se 24%"}, {"frequency_cm-1": 44, "symmetry": "Au", "allowed_in": "neither Raman nor infrared", "gruneisen_parameter": null, "slope_cm-1_per_GPa": null, "kinetic_energy_and_motion": "Bi 87%"}, {"frequency_cm-1": 45, "symmetry": "B2u", "allowed_in": "infrared", "gruneisen_parameter": null, "slope_cm-1_per_GPa": null, "kinetic_energy_and_motion": "Bi 86%"}, {"frequency_cm-1": 45, "symmetry": "B1u", "allowed_in": "infrared", "gruneisen_parameter": null, "slope_cm-1_per_GPa": null, "kinetic_energy_and_motion": "Bi 67%, Se 33%"}, {"frequency_cm-1": 47, "symmetry": "B1g", "allowed_in": "Raman", "gruneisen_parameter": null, "slope_cm-1_per_GPa": null, "kinetic_energy_and_motion": "Bi 86%"}, {"frequency_cm-1": 47, "symmetry": "B3g", "allowed_in": "Raman", "gruneisen_parameter": null, "slope_cm-1_per_GPa": null, "kinetic_energy_and_motion": "Bi 87%"}, {"frequency_cm-1": 49, "symmetry": "B3u", "allowed_in": "infrared", "gruneisen_parameter": null, "slope_cm-1_per_GPa": null, "kinetic_energy_and_motion": "Bi 70%, Se 30%"}, {"frequency_cm-1": 50, "symmetry": "Ag", "allowed_in": "Raman", "gruneisen_parameter": null, "slope_cm-1_per_GPa": null, "kinetic_energy_and_motion": "Bi 83%, Se 17%"}, {"frequency_cm-1": 62, "symmetry": "Ag", "allowed_in": "Raman", "gruneisen_parameter": 0.0, "slope_cm-1_per_GPa": 0.1, "kinetic_energy_and_motion": "Bi 74%, Se 26%"}, {"frequency_cm-1": 64, "symmetry": "B1u", "allowed_in": "infrared", "gruneisen_parameter": 1.9, "slope_cm-1_per_GPa": 4.2, "kinetic_energy_and_motion": "Bi 55%, Se 45%; stretches Bi–Se"}, {"frequency_cm-1": 65, "symmetry": "B3u", "allowed_in": "infrared", "gruneisen_parameter": 2.0, "slope_cm-1_per_GPa": 4.6, "kinetic_energy_and_motion": "Bi 61%, Se 39%"}, {"frequency_cm-1": 67, "symmetry": "B2g", "allowed_in": "Raman", "gruneisen_parameter": 2.6, "slope_cm-1_per_GPa": 6.1, "kinetic_energy_and_motion": "Bi 69%, Se 31%"}, {"frequency_cm-1": 69, "symmetry": "B2g", "allowed_in": "Raman", "gruneisen_parameter": 0.9, "slope_cm-1_per_GPa": 2.3, "kinetic_energy_and_motion": "Bi 76%, Se 24%"}, {"frequency_cm-1": 76, "symmetry": "B2u", "allowed_in": "infrared", "gruneisen_parameter": 1.6, "slope_cm-1_per_GPa": 4.4, "kinetic_energy_and_motion": "Se 67%, Bi 33%; stretches Bi–Se"}, {"frequency_cm-1": 83, "symmetry": "B1u", "allowed_in": "infrared", "gruneisen_parameter": 0.8, "slope_cm-1_per_GPa": 2.3, "kinetic_energy_and_motion": "Se 53%, Bi 47%"}, {"frequency_cm-1": 83, "symmetry": "Au", "allowed_in": "neither Raman nor infrared", "gruneisen_parameter": 1.9, "slope_cm-1_per_GPa": 5.7, "kinetic_energy_and_motion": "Se 71%, Bi 29%; stretches Bi–Se"}, {"frequency_cm-1": 85, "symmetry": "B2g", "allowed_in": "Raman", "gruneisen_parameter": 0.6, "slope_cm-1_per_GPa": 1.9, "kinetic_energy_and_motion": "Bi 72%, Se 28%"}, {"frequency_cm-1": 88, "symmetry": "Ag", "allowed_in": "Raman", "gruneisen_parameter": 1.0, "slope_cm-1_per_GPa": 3.0, "kinetic_energy_and_motion": "Bi 71%, Se 29%"}, {"frequency_cm-1": 91, "symmetry": "B3u", "allowed_in": "infrared", "gruneisen_parameter": 1.5, "slope_cm-1_per_GPa": 4.7, "kinetic_energy_and_motion": "Se 76%, Bi 24%"}, {"frequency_cm-1": 104, "symmetry": "B1g", "allowed_in": "Raman", "gruneisen_parameter": 1.1, "slope_cm-1_per_GPa": 3.9, "kinetic_energy_and_motion": "Se 96%; stretches Bi–Se"}, {"frequency_cm-1": 108, "symmetry": "B3g", "allowed_in": "Raman", "gruneisen_parameter": 1.2, "slope_cm-1_per_GPa": 4.4, "kinetic_energy_and_motion": "Se 96%; stretches Bi–Se"}, {"frequency_cm-1": 114, "symmetry": "Ag", "allowed_in": "Raman", "gruneisen_parameter": 1.6, "slope_cm-1_per_GPa": 6.7, "kinetic_energy_and_motion": "Se 89%; stretches Bi–Se"}, {"frequency_cm-1": 117, "symmetry": "B2g", "allowed_in": "Raman", "gruneisen_parameter": 1.5, "slope_cm-1_per_GPa": 6.3, "kinetic_energy_and_motion": "Se 80%, Bi 20%; stretches Bi–Se"}, {"frequency_cm-1": 121, "symmetry": "B2g", "allowed_in": "Raman", "gruneisen_parameter": 1.7, "slope_cm-1_per_GPa": 7.3, "kinetic_energy_and_motion": "Se 90%; stretches Bi–Se"}, {"frequency_cm-1": 122, "symmetry": "Ag", "allowed_in": "Raman", "gruneisen_parameter": 1.3, "slope_cm-1_per_GPa": 5.6, "kinetic_energy_and_motion": "Se 92%; stretches Bi–Se"}, {"frequency_cm-1": 125, "symmetry": "B1u", "allowed_in": "infrared", "gruneisen_parameter": 0.7, "slope_cm-1_per_GPa": 2.9, "kinetic_energy_and_motion": "Se 87%"}, {"frequency_cm-1": 129, "symmetry": "B3u", "allowed_in": "infrared", "gruneisen_parameter": 0.5, "slope_cm-1_per_GPa": 2.3, "kinetic_energy_and_motion": "Se 81%, Bi 19%; stretches Bi–Se"}, {"frequency_cm-1": 129, "symmetry": "B3g", "allowed_in": "Raman", "gruneisen_parameter": 0.3, "slope_cm-1_per_GPa": 1.5, "kinetic_energy_and_motion": "Se 87%; stretches Bi–Se"}, {"frequency_cm-1": 131, "symmetry": "Au", "allowed_in": "neither Raman nor infrared", "gruneisen_parameter": 0.6, "slope_cm-1_per_GPa": 2.7, "kinetic_energy_and_motion": "Se 92%; stretches Bi–Se"}, {"frequency_cm-1": 132, "symmetry": "B1g", "allowed_in": "Raman", "gruneisen_parameter": 0.4, "slope_cm-1_per_GPa": 2.0, "kinetic_energy_and_motion": "Se 87%; stretches Bi–Se"}, {"frequency_cm-1": 133, "symmetry": "B2u", "allowed_in": "infrared", "gruneisen_parameter": 0.6, "slope_cm-1_per_GPa": 2.9, "kinetic_energy_and_motion": "Se 97%; stretches Bi–Se"}, {"frequency_cm-1": 133, "symmetry": "Au", "allowed_in": "neither Raman nor infrared", "gruneisen_parameter": 0.2, "slope_cm-1_per_GPa": 0.9, "kinetic_energy_and_motion": "Se 90%; stretches Bi–Se"}, {"frequency_cm-1": 135, "symmetry": "B2u", "allowed_in": "infrared", "gruneisen_parameter": 0.2, "slope_cm-1_per_GPa": 1.2, "kinetic_energy_and_motion": "Se 86%; stretches Bi–Se"}, {"frequency_cm-1": 140, "symmetry": "B1g", "allowed_in": "Raman", "gruneisen_parameter": 0.4, "slope_cm-1_per_GPa": 2.1, "kinetic_energy_and_motion": "Se 94%; stretches Bi–Se"}, {"frequency_cm-1": 141, "symmetry": "B1u", "allowed_in": "infrared", "gruneisen_parameter": -0.2, "slope_cm-1_per_GPa": -0.8, "kinetic_energy_and_motion": "Se 90%; stretches Bi–Se"}, {"frequency_cm-1": 142, "symmetry": "B3g", "allowed_in": "Raman", "gruneisen_parameter": 0.5, "slope_cm-1_per_GPa": 2.6, "kinetic_energy_and_motion": "Se 94%; stretches Bi–Se"}, {"frequency_cm-1": 144, "symmetry": "Ag", "allowed_in": "Raman", "gruneisen_parameter": -0.8, "slope_cm-1_per_GPa": -4.0, "kinetic_energy_and_motion": "Se 88%; stretches Bi–Se"}, {"frequency_cm-1": 146, "symmetry": "B3u", "allowed_in": "infrared", "gruneisen_parameter": -0.9, "slope_cm-1_per_GPa": -4.6, "kinetic_energy_and_motion": "Se 86%"}, {"frequency_cm-1": 155, "symmetry": "B3u", "allowed_in": "infrared", "gruneisen_parameter": 0.2, "slope_cm-1_per_GPa": 1.2, "kinetic_energy_and_motion": "Se 81%, Bi 19%; stretches Bi–Se"}, {"frequency_cm-1": 157, "symmetry": "B2g", "allowed_in": "Raman", "gruneisen_parameter": -0.1, "slope_cm-1_per_GPa": -0.6, "kinetic_energy_and_motion": "Se 86%"}, {"frequency_cm-1": 162, "symmetry": "B2g", "allowed_in": "Raman", "gruneisen_parameter": 0.1, "slope_cm-1_per_GPa": 0.3, "kinetic_energy_and_motion": "Se 90%; stretches Bi–Se"}, {"frequency_cm-1": 162, "symmetry": "B1u", "allowed_in": "infrared", "gruneisen_parameter": 0.4, "slope_cm-1_per_GPa": 2.3, "kinetic_energy_and_motion": "Se 70%, Bi 30%; stretches Bi–Se"}, {"frequency_cm-1": 164, "symmetry": "Ag", "allowed_in": "Raman", "gruneisen_parameter": 0.0, "slope_cm-1_per_GPa": 0.3, "kinetic_energy_and_motion": "Se 84%, Bi 16%; stretches Bi–Se"}, {"frequency_cm-1": 168, "symmetry": "Ag", "allowed_in": "Raman", "gruneisen_parameter": 0.3, "slope_cm-1_per_GPa": 2.1, "kinetic_energy_and_motion": "Se 84%, Bi 16%; stretches Bi–Se"}, {"frequency_cm-1": 172, "symmetry": "B1u", "allowed_in": "infrared", "gruneisen_parameter": -0.08, "slope_cm-1_per_GPa": -0.5, "kinetic_energy_and_motion": "Se 86%; stretches Bi–Se"}, {"frequency_cm-1": 178, "symmetry": "B2g", "allowed_in": "Raman", "gruneisen_parameter": -0.03, "slope_cm-1_per_GPa": -0.2, "kinetic_energy_and_motion": "Se 78%, Bi 22%; stretches Bi–Se"}, {"frequency_cm-1": 179, "symmetry": "B3u", "allowed_in": "infrared", "gruneisen_parameter": 0.08, "slope_cm-1_per_GPa": 0.5, "kinetic_energy_and_motion": "Se 80%, Bi 20%; stretches Bi–Se"}, {"frequency_cm-1": 179, "symmetry": "B2g", "allowed_in": "Raman", "gruneisen_parameter": 0.29, "slope_cm-1_per_GPa": 1.8, "kinetic_energy_and_motion": "Se 76%, Bi 24%; stretches Bi–Se"}, {"frequency_cm-1": 180, "symmetry": "Ag", "allowed_in": "Raman", "gruneisen_parameter": 0.02, "slope_cm-1_per_GPa": 0.1, "kinetic_energy_and_motion": "Se 78%, Bi 22%; stretches Bi–Se"}, {"frequency_cm-1": 185, "symmetry": "B3u", "allowed_in": "infrared", "gruneisen_parameter": 0.04, "slope_cm-1_per_GPa": 0.2, "kinetic_energy_and_motion": "Se 74%, Bi 26%; stretches Bi–Se"}, {"frequency_cm-1": 193, "symmetry": "B1u", "allowed_in": "infrared", "gruneisen_parameter": 0.0, "slope_cm-1_per_GPa": 0.0, "kinetic_energy_and_motion": "Se 76%, Bi 24%; stretches Bi–Se"}], "bulk_modulus_GPa": 28, "percent_change_of_axes_for_1_percent_of_volume": {"a": 0.66, "b": 0.12, "c": 0.22}}, "measured": ["Measured on Bi2Se3 (R-3m): bulk modulus 32.9 GPa (powder, equation-of-state fit)."], "ground_state": {"method": "r²SCAN+rVV10", "program": "dft", "energy_above_hull_meV_per_atom": 11, "magnetic_order": "none"}, "notes_on_the_results": {"notes": ["The lowest frequency is too near zero to tell whether the crystal would distort, since for such a vibration a real one under 20 cm⁻¹ can't be told from an imaginary one.", "A separate calculation of its harmonic spectrum, by frozen waves, found no imaginary mode at its own wavevectors.", "The remaining notes are on the crystal's structure and ground state.", "The crystal lies 11 meV per atom above another structure of this formula, a measured one (COD 9011965) in space group R-3m.", "The ground state's band edges weren't searched for again with spin–orbit coupling, so its gap with that may be too wide."]}, "run_times": {"this_property": ["r²SCAN+rVV10 relaxation in a fixed cell, 8 runs (20 atoms, 84 k-points): from 26 s (3 steps) to 59 s (6 steps) on 16 vCPUs (AMD EPYC), summing to 5.6 min.", "r²SCAN+rVV10 finite-difference Γ-point phonons with their ground state, 4 runs (20 atoms): from 4.7 min (40 k-points) to 16 min (162 k-points) on 16 vCPUs (AMD EPYC), summing to 45 min.", "Together these used 14 vCPU-hours."]}}